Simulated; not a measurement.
{"molecule": "Zr(CF3)Cl3", "what": "The cross section and rate for the ionisation of trichloro(trifluoromethyl)zirconium by electrons, with its polarisability, in the gas", "formula": "CCl3F3Zr", "ligands": {"CF3": "trifluoromethyl"}, "about": "Each species is calculated as one molecule in vacuum, in its lowest form found. Molecules are chosen to fill series, and some have never been made.", "series": ["The ions of M(CF3)Cl3, in the gas", "The ions of ZrCl3X, in the gas"], "method": {"structure": "The lowest form found of the neutral, a singlet, from starts that the learned potential OrbMol-v2 proposed. It was relaxed in ωB97X-D3(BJ), in PySCF.", "cross_section": "The binary-encounter-Bethe (BEB) model of Kim and Rudd (Phys. Rev. A 50, 3954), a formula with no fitted constant, on the binding and kinetic energies of Hartree–Fock orbitals from PySCF 2.15.1. Those are in def2-TZVP. The level with the largest share (97%) of the orbital that ωB97X-D3(BJ)'s ion lacks is moved to ωB97M-V's vertical ionisation energy, as is any that lies above that, and the others keep Hartree–Fock's energies, which are often too deep. The rates depend strongly on those levels, so they're rougher than the peak. It's the total over all the ions that a collision gives, but leaves out excitation followed by autoionisation. Orbitals of like energies are listed together. Atoms beyond Ne have that basis uncontracted, and SBKJC core potentials, after Huo and Kim (Chem. Phys. Lett. 319, 576). Ionisation from those cores is left out.", "on_G₀W₀'s_levels": "The same sum, on ωB97X-D3(BJ)'s orbitals in that basis, with their binding energies from PySCF's G₀W₀ (density-fitted, by analytic continuation), and with no level moved. Each estimates a band of the photoelectron spectrum, without spin–orbit coupling, though beyond about 20 eV a real band often breaks up into satellites. Levels that DFT puts deeper than 40 eV only keep DFT's energies, and are marked so. A level's make-up is Löwdin's, in the free atoms' orbitals.", "dipole_and_polarisability": "ωB97M-V without its VV10 term, in PySCF, with all electrons in x2c-TZVPPall and diffuse functions. The polarisability is the electronic part alone, from the dipole in small static fields."}, "checks_against_measurements": ["On 1 measured peak cross section of a transition metal's compound, BEB on Hartree–Fock's levels is off by 0.30 Å² (2.0%), but that is too few to judge. BEB on G₀W₀'s levels is off by 9.7%.", "The rates, and the cross sections away from the peak, aren't checked.", "On 23 measured first photoelectron bands of transition metals' compounds (mostly closed shells), G₀W₀ is off by a mean of 0.25 eV (2.6%) and at most 0.7 eV, which passes the limit of 5% that was set beforehand. Their deeper levels aren't checked.", "On 16 measured polarisabilities (of hydrides, halides, three metallocenes and OsO4), ωB97M-V is off by a mean of 0.31 Å³ (3.6%), which passes the limit of 6% that was set beforehand, as do its trends. It had no case like this one, so this counts as unchecked."], "vertical_ionisation_energy_eV": {"ωB97M-V": 11.19, "PBE0-D3(BJ)": 10.97, "r²SCAN-D4": 10.65, "B2GP-PLYP-D3(BJ)": 11.12}, "Hartree–Fock_orbitals_[binding_eV,kinetic_eV,electrons]": [[12.9, 59.7, 2, "moved to the ionisation energy"], [13.3, 23.6, 2], [13.6, 23.2, 4], [14.1, 23.2, 6], [15.1, 25.7, 6], [17.7, 94.1, 2], [18.1, 90.6, 4], [19.2, 84.6, 4], [21.8, 65.6, 2], [22.1, 75.5, 4], [26.1, 79.3, 2], [30.0, 16.3, 6], [44.3, 103.6, 4], [44.5, 42.1, 6], [46.8, 91.2, 2], [71.9, 27.8, 2], [312.3, 436.5, 2], [716.7, 1013.4, 6]], "BEB_cross_section_Å²": {"12 eV": 0.0541, "15 eV": 0.759, "20 eV": 3.99, "30 eV": 9.12, "50 eV": 14.0, "70 eV": 15.5, "100 eV": 15.7, "200 eV": 13.2, "500 eV": 8.1, "1000 eV": 5.01}, "its_peak": {"eV": 88, "Å²": 15.8}, "BEB_rate_coefficient_for_Maxwellian_electrons_m³_per_s": {"kT = 2 eV": {"value": 1.2e-16, "with_the_methods'_highest_and_lowest_ionisation_energies": [1.2e-16, 1.4e-16]}, "kT = 3 eV": {"value": 1.5e-15, "with_the_methods'_highest_and_lowest_ionisation_energies": [1.5e-15, 1.6e-15]}, "kT = 5 eV": {"value": 1.4e-14, "with_the_methods'_highest_and_lowest_ionisation_energies": [1.4e-14, 1.4e-14]}, "kT = 10 eV": {"value": 8.8e-14, "with_the_methods'_highest_and_lowest_ionisation_energies": [8.8e-14, 8.9e-14]}}, "on_G₀W₀'s_levels": {"G₀W₀_levels_[binding_eV,kinetic_eV,electrons,make-up]": [[11.4, 65.8, 2, "40% F 2p, 21% C 2p"], [12.4, 24.0, 2, "100% Cl 3p"], [12.7, 24.1, 4, "96% Cl 3p"], [13.2, 23.4, 6, "87% Cl 3p"], [13.9, 26.1, 6, "80% Cl 3p"], [15.1, 96.2, 2, "100% F 2p"], [15.7, 90.7, 4, "97% F 2p"], [16.7, 85.0, 4, "99% F 2p"], [19.0, 61.4, 2, "63% F 2p, 27% C 2p"], [19.8, 77.2, 4, "76% F 2p"], [23.1, 83.5, 2, "58% F 2p, 20% F 2s"], [25.2, 16.3, 6, "89% Cl 3s"], [37.8, 106.0, 4, "83% F 2s"], [39.4, 46.6, 2, "84% Zr 4p"], [39.8, 84.9, 2, "61% F 2s"], [40.0, 40.1, 4, "96% Zr 4p", "DFT's"], [63.2, 27.9, 2, "97% Zr 4s", "DFT's"], [285.8, 435.9, 2, "100% C 1s", "DFT's"], [674.9, 1012.8, 6, "100% F 1s", "DFT's"]], "BEB_cross_section_Å²": {"12 eV": 0.0335, "15 eV": 1.49, "20 eV": 5.47, "30 eV": 11.4, "50 eV": 16.7, "70 eV": 18.2, "100 eV": 18.2, "200 eV": 15.1, "500 eV": 9.16, "1000 eV": 5.64}, "its_peak": {"eV": 83, "Å²": 18.4}, "BEB_rate_coefficient_for_Maxwellian_electrons_m³_per_s": {"kT = 2 eV": 1.9e-16, "kT = 3 eV": 2.2e-15, "kT = 5 eV": 1.8e-14, "kT = 10 eV": 1.1e-13}, "agreement": "Its first level, at 11.43 eV, is 2% above ωB97M-V's vertical ionisation energy. Its peak is 17% above that on Hartree–Fock's levels, and its rate at kT = 3 eV is 46% above theirs."}, "in_ωB97M-V": {"dipole_moment_D": 1.99, "mean_polarisability_Å³": 14.6}, "atoms_in_ωB97X-D3(BJ)_Å": "Zr 0.000 0.000 0.000; F -2.494 -0.159 1.750; C -1.485 0.730 1.564; F -0.904 0.921 2.775; F -2.061 1.908 1.214; Cl 1.617 1.639 -0.143; Cl 0.821 -2.000 0.804; Cl -1.219 -0.242 -1.944", "run_times": ["ωB97X-D3(BJ) relaxations of a neutral species, with its vibrations, and its single points in four functionals and with spin–orbit coupling, and its ions at that structure, its Hartree–Fock orbitals and its dipole in small fields, in PySCF (8 atoms): 842 s on 8 vCPUs (AMD EPYC).", "ωB97X-D3(BJ) single points of a neutral and its cation, with the neutral's Hartree–Fock orbitals and G0W0 levels, in PySCF (8 atoms): 219 s on 8 vCPUs (AMD EPYC)."]}